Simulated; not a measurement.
{"property": "binding energies and charge levels of a defect pair", "host": "wurtzite AlN", "formula": "AlN", "space_group": "P6_3mc", "defect": "Y on a site of Al next to Y on a site of Al", "symbol": "Y_Al–Y_Al", "method": "The defects' values and the gaps are calculated by DFT, and not measured. The main ones are the hybrid HSE06's, with PBE0's and r²SCAN's beside them where those were obtained. The program is the DFT code, a plane-wave PAW code, at 420 eV, with one mean-value k-point in each supercell. In every functional the cell is held at r²SCAN's lattice, and the host's sites and the distances between them are r²SCAN's. At each charge r²SCAN relaxed many starts in the small cell (sites, bonds made or broken, spins and random moves), and the best of those in the main cell. HSE06 then relaxed the best few at the charges that might be stable, with further starts where a carrier might settle on one atom. PBE0, whose gap is wider, relaxed HSE06's lowest states again. Charged cells have Kumagai and Oba's correction (Phys. Rev. B 89, 195205), by our own code, with the static permittivity. Band edges are the perfect crystal's in the same functional, a hybrid's from a coarse mesh plus r²SCAN's change to a fine one, and they aren't shifted to the measured gap. As a check of the size, r²SCAN's lowest structures were relaxed again in the large cell. There is no spin–orbit coupling, dispersion term or vibrational energy. Each run's spin is collinear and fixed. Open shells with no net spin were tried only on dangling bonds in a covalent crystal, or where some moments had turned over by themselves. Holes on separate anions were mostly tried only with parallel spins, so their net spin is undecided.", "known_error": "Against 60 measured levels of pairs, most of them in Si and none a deep one in an oxide, this method's HSE06 missed by 0.09 eV on average and by at most 0.42, so close levels or spins may be in the wrong order, and 14 of the 60 came out metastable or at or beyond a band's edge. Against 18 measured binding energies HSE06 missed by 0.21 eV on average and by at most 0.74, nearly always binding too strongly. Other functionals' values weren't checked against measurements. Levels in wide-gap oxides and nitrides are probably less sure, since they move with the share of exact exchange. The large cell moved about 95% of r²SCAN's levels and bindings by 0.09 eV or less, though it tends to move a layered host's further. Searching 61 defects again, with three times the random moves, found a lower state in HSE06 for 5 of them, by 0.2 to 0.5 eV, and at 7 of 183 stable charges.", "definitions": "The two parts are nearest neighbours of their kinds of site, and an interstitial lies beside its partner or on an atom beside it. A binding energy is the separate parts' energy less the pair's, so it's positive where they attract. At a fixed charge the parts share it in the cheapest way that their counted states allow, which may leave a hole (h⁺) or an electron (e⁻) to the crystal. At a given Fermi level each has its own stable charge, and electrons come and go at that level. A neutral defect is the lowest of its neutral state and its charged ones with their carriers given to the crystal, at the band's edge or self-trapped. Each charge has the lowest sites, shape and spin that were found for it, so a level may join states on unlike sites. Levels are thermodynamic. Stable charges, structures and unlabelled values are HSE06's. A level at or just beyond an edge is of a localised state, and may lie inside the real gap, above all where HSE06's is too narrow. Another functional's values are for the same charges, from its own valence band, and may lie outside its own gap. They're left out where no such state was obtained in it, or its lowest isn't counted. A state isn't counted if a carrier has over 30% of its weight spread on the far half of the atoms, so shallow, hydrogen-like levels are missing, and such a donor or acceptor shows as charged across the gap. Nor is one in which the host breaks down at an extreme charge, by joining its anions with more holes than the parts bring or by further atoms leaving their sites, though most that have a milder charge's shape do count, as do most pairs with v_O at +2. Such states weren't searched in full. A state's energy is its cell's less the perfect cell's, with its electrons exchanged at the valence band's top and no reservoir for its atoms. Its nearest atoms are in Å from its middle. An atom's moment is the spin in its share of the cell, which can be a neighbour's dangling bond's. A small v is a vacancy.", "notes_with_values_in_HSE06_unless_they_name_another_method": [], "band_gap_eV": {"HSE06": 5.6, "PBE0": 6.32, "r2SCAN": 4.88}, "binding_energies": {"at_fixed_charge": [{"reaction": "Y_Al(0) + Y_Al(+1) → Y_Al–Y_Al(+1)", "binding_eV": {"HSE06": -0.08, "PBE0": -0.08, "r2SCAN": -0.08, "r2SCAN_in_the_large_cell": 0.0}}, {"reaction": "Y_Al(0) + Y_Al(0) → Y_Al–Y_Al(0)", "binding_eV": {"HSE06": -0.14, "PBE0": -0.14, "r2SCAN": -0.14, "r2SCAN_in_the_large_cell": -0.11}}, {"reaction": "Y_Al(0) + Y_Al(0) + e⁻ → Y_Al–Y_Al(-1)", "binding_eV": {"HSE06": -0.01}}], "by_fermi_level_in_HSE06": [{"fermi_level": "the valence band's top", "reaction": "Y_Al(+1) + Y_Al(+1) + e⁻ → Y_Al–Y_Al(+1)", "binding_eV": {"HSE06": -0.19}}, {"fermi_level": "mid-gap", "reaction": "Y_Al(0) + Y_Al(0) → Y_Al–Y_Al(0)", "binding_eV": {"HSE06": -0.14}}, {"fermi_level": "the conduction band's bottom", "reaction": "Y_Al(0) + Y_Al(0) + e⁻ → Y_Al–Y_Al(-1)", "binding_eV": {"HSE06": -0.01}}], "between_neutral_defects_in_HSE06": {"binding_eV": {"HSE06": -0.14}, "with_their_carriers_in_the_crystal": []}, "further_apart_in_r2SCAN": {"charge": 0, "about": "Some pairings beyond nearest neighbours, on the nearest pair's kinds of site, each relaxed once at its spin, with no search. A negative energy means that it's bound more strongly.", "pairings": [{"sites_apart_Å": 4.37, "energy_above_the_nearest_pair_eV": {"r2SCAN": -0.18}}, {"sites_apart_Å": 4.37, "energy_above_the_nearest_pair_eV": {"r2SCAN": -0.16}}, {"sites_apart_Å": 4.37, "energy_above_the_nearest_pair_eV": {"r2SCAN": -0.15}}]}}, "stable_charges_in_HSE06": [1, 0, -1], "charge_transition_levels": [{"transition": "(+1/0)", "above_valence_band_eV": {"HSE06": 0.18, "PBE0": 0.55, "r2SCAN": -0.17, "r2SCAN_in_the_large_cell": -0.14}, "below_conduction_band_in_HSE06_eV": 5.42}, {"transition": "(0/-1)", "above_valence_band_eV": {"HSE06": 5.47, "PBE0": 5.85, "r2SCAN": 4.86, "r2SCAN_in_the_large_cell": 4.85}, "below_conduction_band_in_HSE06_eV": 0.13}], "parts_alone": {"Y_Al": {"stable_charges_in_HSE06": [1, 0], "charge_transition_levels": [{"transition": "(+1/0)", "above_valence_band_eV": {"HSE06": 0.12, "PBE0": 0.48, "r2SCAN": -0.23, "r2SCAN_in_the_large_cell": -0.25}, "below_conduction_band_in_HSE06_eV": 5.48}], "levels_at_or_just_beyond_an_edge_in_HSE06": [{"transition": "(0/-1)", "above_valence_band_eV": {"HSE06": 5.86, "PBE0": 6.24, "r2SCAN": 5.24, "r2SCAN_in_the_large_cell": 5.26}, "below_conduction_band_in_HSE06_eV": -0.26, "below_conduction_band_in_PBE0_eV": 0.08}]}}, "states": [{"method": "HSE06", "charge": 4, "stable_for_fermi_levels_eV": null, "net_spin_μB": 0, "structure": "One Y lies 0.38 Å from a 4-fold site of Al, with 5 N at 2.14 to 2.64 Å. One Y lies on a 4-fold site of Al, with 5 N at 2.15 to 2.81 Å. Those two atoms are 3.38 Å apart.", "energy_eV": {"HSE06": -6620.568}, "of_which_Kumagai_Oba_correction_eV": 3.761}, {"method": "HSE06", "charge": 3, "stable_for_fermi_levels_eV": null, "net_spin_μB": 3, "structure": "One Y lies on a 4-fold site of Al, with 5 N at 2.11 to 2.71 Å. One Y lies on a 4-fold site of Al, with 5 N at 2.12 to 2.96 Å. Those two atoms are 3.36 Å apart. Its largest moments, in μB, are 0.68 on N, 0.67 on N, 0.64 on N and 0.11 on Y.", "energy_eV": {"HSE06": -6622.777}, "of_which_Kumagai_Oba_correction_eV": 2.396}, {"method": "HSE06", "charge": 2, "stable_for_fermi_levels_eV": null, "net_spin_μB": 2, "structure": "One Y lies on a 4-fold site of Al, with 5 N at 2.13 to 2.94 Å. One Y lies on a 4-fold site of Al, with 5 N at 2.11 to 2.70 Å. Those two atoms are 3.32 Å apart. Its largest moments, in μB, are 0.69 on N and 0.69 on N.", "energy_eV": {"HSE06": -6623.407}, "of_which_Kumagai_Oba_correction_eV": 1.257}, {"method": "HSE06", "charge": 1, "stable_for_fermi_levels_eV": [0.0, 0.18], "net_spin_μB": 1, "structure": "One Y lies on a 4-fold site of Al, with 5 N at 2.15 to 3.02 Å. One Y lies on a 4-fold site of Al, with 5 N at 2.12 to 2.70 Å. Those two atoms are 3.32 Å apart. Its largest moments, in μB, are 0.67 on N.", "energy_eV": {"HSE06": -6623.579}, "of_which_Kumagai_Oba_correction_eV": 0.483, "nearest_atoms": ["Y 0.04 0.97 1.34", "Y -0.04 -0.97 -1.34", "N 1.83 -1.88 -1.78", "N 1.83 1.99 0.70", "N -1.75 1.99 0.71", "N 0.02 -1.12 0.81", "N 0.04 1.17 -1.67", "N 0.03 0.94 3.53", "N -1.92 -1.97 -1.84"], "next_state_found": {"method": "HSE06", "higher_by_eV": {"HSE06": 0.07}, "net_spin_μB": 1, "structure": "One Y lies on a 4-fold site of Al, with 5 N at 2.13 to 2.96 Å. One Y lies on a 4-fold site of Al, with 5 N at 2.11 to 2.93 Å. Those two atoms are 3.35 Å apart. Its largest moments, in μB, are 0.64 on N."}}, {"method": "HSE06", "charge": 0, "stable_for_fermi_levels_eV": [0.18, 5.47], "net_spin_μB": 0, "structure": "One Y lies on a 4-fold site of Al, with 5 N at 2.15 to 3.08 Å. One Y lies on a 4-fold site of Al, with 5 N at 2.14 to 2.78 Å. Those two atoms are 3.27 Å apart.", "energy_eV": {"HSE06": -6623.399}, "of_which_Kumagai_Oba_correction_eV": 0, "nearest_atoms": ["Y 0.00 0.96 1.33", "Y 0.00 -0.96 -1.33", "N -1.82 -1.96 -1.84", "N 1.82 -1.97 -1.85", "N 0.00 -1.13 0.84", "N -1.80 1.94 0.65", "N 1.80 1.94 0.65", "N 0.00 0.90 3.50", "N 0.00 1.18 -1.74"], "next_state_found": {"method": "HSE06", "higher_by_eV": {"HSE06": 0.07}, "net_spin_μB": 0, "structure": "One Y lies on a 4-fold site of Al, with 5 N at 2.12 to 2.99 Å. One Y lies on a 4-fold site of Al, with 5 N at 2.12 to 2.97 Å. Those two atoms are 3.30 Å apart."}}, {"method": "HSE06", "charge": -1, "stable_for_fermi_levels_eV": [5.47, 5.6], "net_spin_μB": 1, "structure": "One Y lies on a 4-fold site of Al, with 5 N at 2.15 to 3.03 Å. One Y lies on a 4-fold site of Al, with 5 N at 2.16 to 3.03 Å. Those two atoms are 3.13 Å apart. Its largest moments, in μB, are 0.24 on Y and 0.24 on Y.", "energy_eV": {"HSE06": -6617.929}, "of_which_Kumagai_Oba_correction_eV": -0.068, "nearest_atoms": ["Y 1.56 0.00 0.00", "Y -1.56 0.00 0.00", "N 0.00 -1.27 -0.77", "N 1.60 2.05 -0.72", "N -1.60 2.05 -0.71", "N -3.33 -1.12 -0.67", "N 3.33 -1.13 -0.67", "N -1.58 -0.08 2.21", "N 1.57 -0.08 2.21"]}, {"method": "HSE06", "charge": -2, "stable_for_fermi_levels_eV": null, "net_spin_μB": 2, "structure": "One Y lies on a 4-fold site of Al, with 5 N at 2.18 to 2.98 Å. One Y lies on a 4-fold site of Al, with 5 N at 2.20 to 2.83 Å. Those two atoms are 2.96 Å apart. Its largest moments, in μB, are 0.47 on Y and 0.41 on Y.", "energy_eV": {"HSE06": -6612.016}, "of_which_Kumagai_Oba_correction_eV": 0.272}], "search": {"charges_tried": [-2, -1, 0, 1, 2, 3, 4], "r2SCAN_relaxations_in_the_small_cell": 360, "r2SCAN_relaxations_in_the_main_cell": 48, "HSE06_relaxations": 19}, "host_crystal": {"lattice": "relaxed in r²SCAN", "primitive_cell_Å": ["3.1066 0.0000 0.0000", "-1.5533 2.6904 0.0000", "0.0000 0.0000 4.9785"], "atoms_Å": ["Al 0.0000 1.7936 0.0010", "Al 1.5533 0.8968 2.4902", "N 0.0000 1.7936 1.9008", "N 1.5533 0.8968 4.3900"], "static_permittivity_in_r2SCAN_xx_yy_zz": [7.7, 7.7, 9.1], "supercells": {"small": {"atoms": 72, "nearest_image_Å": 9.6}, "main": {"atoms": 160, "nearest_image_Å": 12.4, "matrix": [[-4, 0, 0], [1, -2, 2], [2, 5, 0]], "k_point": [0.188, 0.145, 0.25]}, "large": {"atoms": 320, "nearest_image_Å": 15.9}}}, "run_times": ["search of many r²SCAN relaxations, four at a time, in the small cell, 8 runs (72 atoms): 270 to 831 s each on 16 vCPUs (AMD EPYC).", "r²SCAN relaxation, in the main cell, 52 runs: 25 to 212 s each on 8 vCPUs (AMD EPYC, Intel Xeon).", "HSE06 band edges, in the primitive cell (4 atoms): 8 s on 32 vCPUs (AMD EPYC).", "r²SCAN band edges, in the primitive cell, 2 runs (4 atoms): 6 to 10 s each on 32 vCPUs (AMD EPYC).", "HSE06 relaxation, in the main cell, 20 runs: 5 to 16 s each on one H100.", "r²SCAN relaxation, in the large cell: 29 s on 32 vCPUs (AMD EPYC).", "r²SCAN relaxation, in the large cell, 4 runs: 5 to 7 s each on one H100.", "PBE0 relaxation, in the main cell, 5 runs: 4 to 9 s each on one H100.", "PBE0 band edges, in the primitive cell (4 atoms): 9 s on 32 vCPUs (AMD EPYC)."]}